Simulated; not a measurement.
{"formula": "Cs2CaCrI6", "space_group": "C2/m", "property": "refractive index and optical absorption", "method": {"name": "r²SCAN+U+rVV10 by independent particles, moved to HSE06's gap, without excitons, local fields, phonons or spin–orbit coupling", "program": "dft", "known_error": "We have no test on magnets, and in our tests on 54 other crystals with direct gaps over 1.2 eV, it missed the refractive index measured below the gap by 3% on average."}, "notes": ["The onsets share the error of HSE06's gap. In our tests on 44 magnetic insulators of 3d metals, HSE06 missed the measured gap, mostly an edge of absorption, by 0.7 eV on average, and was usually too wide.", "The remaining notes are on the crystal's structure and ground state.", "In our tests on five chlorides and bromides, the gap in r²SCAN with a U was up to 1.5 eV too narrow.", "r²SCAN+U+rVV10 can choose the wrong magnetic order, or give one to a crystal that really has none.", "With a U, an order of the d orbitals can distort a crystal far more than it really does."], "caution": "Some of these results are doubtful; see the notes after them.", "values": {"refractive_index_at_long_wavelengths": 1.89, "electronic_permittivity": 3.59, "refractive_index_at_589_nm": 1.97, "refractive_index_at_589_nm_by_polarisation": {"at 30° from c": 1.92, "along b": 1.97, "at 26° from a": 2.0}, "birefringence_at_long_wavelengths": 0.044, "birefringence_at_589_nm": 0.081, "abbe_number": null, "onset_of_direct_absorption_at_1_per_μm_eV": 2.45, "onset_above_band_gap_eV": 0.1, "onset_of_direct_absorption_at_10_per_μm_eV": 5.14, "direct_absorption_at_589_nm_per_μm": 0, "efficiency_of_an_ideal_solar_cell_0.5_μm_thick_by_direct_absorption_percent": 7.5}, "structure": {"cell": {"a": 14.348, "b": 8.091, "c": 7.286, "beta": 94.18}, "sites": [["Cs", "4i", 0.3269, 0, 0.2644], ["Ca", "2a", 0, 0, 0], ["Cr", "2c", 0, 0, 0.5], ["I", "4i", 0.1781, 0, 0.7901], ["I", "8j", 0.0804, 0.2466, 0.2935]], "relaxed_in": "r²SCAN+U+rVV10 (U = 1 eV on Cr)", "starting_structure": "a calculated one from the Alexandria database"}, "ground_state": {"method": "r²SCAN+U+rVV10", "program": "dft", "energy_above_hull_meV_per_atom": 12, "magnetic_order": "antiferromagnetic", "kind_of_order_is_decided_in_this_method": false}, "notes_on_the_results": {"notes": ["Every transition is moved up by 1.31 eV, which makes the least direct gap 2.45 eV, as in HSE06. The band gap in HSE06 is 2.36 eV, and without phonons nothing is absorbed between the two.", "The transition across r²SCAN+U+rVV10's least direct gap is weak: its Kane energy 2|p|²/m is 0.12 eV, as a mean over polarisations. No transition at that point up to 3.0 eV higher has a mean Kane energy of 1 eV.", "Some polarisation reaches 1 per μm at 2.45 eV, but from 2.87 to 3.46 eV none does, and only at 4.36 eV do they all. The first polarisation lies at 4° from a and the last at 44° from a, 48° apart. In between, the strongest absorption falls back to 0.00 per μm, at 3.08 eV.", "Up to 9 eV, the mean ε₂, smoothed by 0.1 eV, has peaks of 0.68 at 3.9 eV and 6.0 at 8.4 eV.", "The mean index doesn't rise from 656 nm to 486, where it is 1.95 and 1.93, so it has no Abbe number.", "Sunlight (AM1.5G) offers 8.1 mA/cm² above the band gap of 2.36 eV, of which a film 500 nm thick on a mirror, with no reflection at its front, absorbs 4.0 by direct transitions. With only the radiative loss of a perfect absorber with that gap, a film's efficiency would be 7.5%. That is as uncertain as the absorption near the edge.", "The shift exceeds the gap that it corrects, so the strength of the absorption near the edge is uncertain. Where that absorption is strong, the index is uncertain too, even at long wavelengths. In a magnet one shift for all transitions is crude, and those within an ion's own shell, which colour many such crystals, are missing. If p, d or f levels of I form a band edge, spin–orbit coupling mixes them, which can brighten a weak or forbidden transition, though not one that parity forbids, and can shrink the spread between polarisations.", "A weaker band lies below the main absorption, and the onset at 1 per μm may be either's.", "The remaining notes are on the crystal's structure and ground state.", "The crystal's relaxation began in space group P-3m1 with 10 atoms in the primitive cell, and didn't keep that symmetry.", "The magnetic order is undecided, since the lowest states are too close to rank with confidence."]}, "run_times": {"this_property": ["HSE06 single point with band energies (20 atoms, 15 k-points, bands at 7 k-points, spin-polarised): 1.8 min on 32 vCPUs (Intel Xeon).", "r²SCAN+U+rVV10 single point with independent-particle optics (20 atoms, 48 k-points, 24-point k-mesh for the optics, 303 bands, k·p interpolation between the k-points, spin-polarised): 4.1 min on 16 vCPUs (Intel Xeon).", "r²SCAN+U+rVV10 single point with independent-particle optics (20 atoms, 48 k-points, 1 k-point for the optics, 56 empty bands, spin-polarised): 97 s on 16 vCPUs (Intel Xeon).", "Together these used 2.5 vCPU-hours."]}}